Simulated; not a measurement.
{"fragment": "AlF2", "formula": "AlF2", "face": "Ni₂Al₃(10-11)", "about": "Part of a network of reactions for the thermal atomic layer deposition of Ni2Al3 on itself. The slab was cut from the crystal at rev-vdW-DF2's lattice (a = 4.023, c = 4.895 Å), and is 8.5 Å thick, with its lowest 56% of atoms held and Al outermost. In rev-vdW-DF2 it had the lowest surface energy of 27 endings of 9 low-index faces that aren't polar, each in its smallest cell, at chemical potentials midway between those of the film's equilibria with its two neighbouring solids. In rev-vdW-DF2's tests of this slab with Cl, CO and an adatom, a finer k-mesh than the energies' moved an energy of adsorption by up to 0.01 eV (0.9%), a wider cell (where the site was the same) by 0.01 eV (0.9%), and more held layers by 0.04 eV (2.9%), where the percentages are of those energies' mean size.", "method": "Plane-wave PAW DFT. rev-vdW-DF2 made the structures and vibrations, from starts that learned potentials proposed, and r²SCAN+rVV10, optB88-vdW and RPBE are single points on those structures. optB88-vdW is close kin to rev-vdW-DF2, so their agreement shows little, and RPBE has no dispersion, so it binds large fragments too weakly. A star marks what is adsorbed. Each fragment is alone in its cell on a clean face, where a film that grows is crowded and rough. Energies are electronic, with no zero-point energy unless they say so. The slab is Al60Ni30, with its lowest 50 atoms held, in a cell of 1.21 nm² by 25 Å, with a dipole correction. Its k-mesh is 2×2 shifted for structures and 3×3 for energies, which are extrapolated from a Gaussian smearing of 0.2 eV. Each energy had a search for lower electronic states. rev-vdW-DF2's also tested for a magnet, and the other methods have spin only where it found one. Free molecules and solids were relaxed in rev-vdW-DF2 too, in cells and meshes of their own, and each method has one cutoff for them and the slab. Atoms count as bonded within 1.22 times the sum of their covalent radii plus 0.1 Å, and hollows of different stacking aren't told apart. Wavenumbers are with the slab held still, so by the reduced mass the stretch of a bond to one of its atoms is too low, by up to about half where that atom is much the lighter.", "search": "The learned potential PET-MAD relaxed 112 starts, which were made by docking it at random sites. It then tried 64 changes to the lowest. Another learned potential relaxed 144 more starts. DFT relaxed 5 of the proposed structures.", "known_errors": ["Against 9 binding energies of H, O and small molecules on Ru, Rh and Ir, derived from measurements, the mean absolute error was 0.33 eV (29% of the mean size) in rev-vdW-DF2, 0.49 (43%) in r²SCAN+rVV10, 0.33 (29%) in optB88-vdW and 0.29 (25%) in RPBE. In rev-vdW-DF2, all of them were too strong. RPBE's error is mostly that of NH₃ and two alkanes, which it binds too weakly or not at all. In rev-vdW-DF2, 7 differences between them of over 0.2 eV (0.61 on average) were 25% off, and 100% had the right sign. So rev-vdW-DF2 missed our pass mark (0.2 eV and 25%, with differences under 50% off and 85% right in sign). Trends between faces are barely tested. No measured case had a halogen, a precursor or a large ligand, or was on Mo or a compound.", "In all 26 whole reactions that were checked against tabulated enthalpies (of metal halides, carbonyls and RuO₄), all four methods put the way from the gaseous precursor to the film too far uphill, by a mean 1.6 to 1.9 eV a molecule (47% to 57% of the mean size). Their spread doesn't show this error, and how it's shared among the steps is unknown.", "A random 75 early fragments were searched again, about three times as hard and from another seed. In rev-vdW-DF2 that found a state over 0.1 eV lower (3% of a mean formation energy) in 6 of them, by at most 0.8 eV. The larger ones among them had had about 50 to 65 starts on PET-MAD, where later ones have 112."], "first_starts_that_became_something_else_on_PET-MAD": {"AlF* + F*": 2}, "formation_energy_eV": {"reaction": "Al(solid) + 2 HF(g) → AlF2* + H2(g)", "rev-vdW-DF2": -3.82, "r²SCAN+rVV10": -3.92, "optB88-vdW": -4.13, "RPBE": -3.4, "range": "0.73 eV, 19% of their mean size (0.31 eV without RPBE)", "signs": "agree"}, "in_rev-vdW-DF2": {"bonded": "Al to 3 Al; F to 1 Al", "bonds_to_the_slab_Å": {"Al1–Al(s)": [2.61, 2.75, 3.11], "F2–Al(s)": [1.86]}, "own_bonds_Å": {"Al1–F2": 1.87, "Al1–F3": 1.67}, "bader_charge_e": -0.84, "bader_charges_e": {"Al1": 1.01, "F2": -0.97, "F3": -0.88}, "work_function_eV": {"clean": 3.87, "with_it": 4.63}, "largest_move_of_a_slab_atom_Å": 0.31, "poses_and_their_eV_above_it_on_the_structures_mesh": [["Al to 3 Al; F to 1 Al", 0.0], ["Al to 4 Al; F to 1 Al", 0.02], ["Al to 3 Al; F to 1 Al", 0.02], ["Al to 4 Al; F to 1 Al", 0.08], ["Al to 2 Al; F to 1 Al (×2)", 0.18]], "structure_Å": "Al1 0.00 0.00 2.22; F2 1.81 -0.35 1.90; F3 -0.03 0.20 3.88; Al(s) -0.71 -1.40 0.14; Al(s) 2.21 -0.43 0.08; Al(s) -1.23 1.43 0.22"}, "run_times": ["a search for a fragment's poses with the learned potential PET-MAD (93 atoms): 754 s on 16 vCPUs (Intel Xeon).", "relaxations with a learned potential, and not DFT (93 atoms): 11 s on one shared H100.", "rev-vdW-DF2 relaxation of a slab, 6 runs (90 to 93 atoms): 31 to 306 s each on 16 vCPUs (AMD EPYC, Intel Xeon).", "rev-vdW-DF2 single point on a slab, with a search for lower electronic states, 4 runs (90 to 93 atoms): 43 to 650 s each on 16 vCPUs (AMD EPYC, Intel Xeon).", "r²SCAN+rVV10 single point on a slab, with a search for lower electronic states, 2 runs (90 to 93 atoms): 135 to 251 s each on 16 vCPUs (AMD EPYC, Intel Xeon).", "optB88-vdW single point on a slab, with a search for lower electronic states, 2 runs (90 to 93 atoms): 32 to 80 s each on 16 vCPUs (AMD EPYC, Intel Xeon).", "RPBE single point on a slab, with a search for lower electronic states, 2 runs (90 to 93 atoms): 29 to 42 s each on 16 vCPUs (AMD EPYC).", "rev-vdW-DF2 force constants of an adsorbate by finite differences in the DFT code (93 atoms): 346 s on 16 vCPUs (Intel Xeon)."]}